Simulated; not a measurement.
{"formula": "K3Sb", "space_group": "Fm-3m", "property": "band gap", "method": {"name": "HSE06, without phonons or spin–orbit coupling, but for the values that name the coupling", "program": "dft", "known_error": "In our tests on 150 semiconductors to which it gave 1 to 4 eV, HSE06 missed the measured gap by 0.3 eV on average, and was up to about 1 eV too narrow in ionic ones."}, "notes": ["The change that spin–orbit coupling makes to the gap is from HSE06 made self-consistent with it.", "In our tests on 16 gaps under 4 eV, HSE06 with the coupling was 0.2 eV narrower than measured on average, and it can be 1 eV narrower in an ionic crystal."], "values": {"band_gap_eV": 1.47, "gap_type": "direct", "valence_top_at": "Γ", "conduction_bottom_at": "Γ", "least_direct_gap_eV": 1.47, "band_gap_with_spin_orbit_eV": 1.31, "least_direct_gap_with_spin_orbit_eV": 1.31}, "measured": ["Measured: band gap 1.4 eV (cubic, p-type).", "Measured: band gap 1.4 eV (cubic, p-type photocathode)."], "structure": {"cell": {"a": 8.382}, "sites": [["K", "4a", 0, 0, 0], ["K", "8c", 0.25, 0.25, 0.25], ["Sb", "4b", 0.5, 0.5, 0.5]], "relaxed_in": "r²SCAN+rVV10", "starting_structure": "a measured one from the Crystallography Open Database"}, "ground_state": {"method": "r²SCAN+rVV10", "program": "dft", "energy_above_hull_meV_per_atom": 0, "band_gap_eV": 1.4, "band_gap_with_spin_orbit_eV": 1.27, "magnetic_order": "none"}, "run_times": {"this_property": ["HSE06 single point with band energies (4 atoms, 5×5×5 k-mesh, bands at 3 k-points): 11 s on 16 vCPUs (AMD EPYC).", "HSE06 single point (4 atoms, 3×3×3 k-mesh): 6 s on 16 vCPUs (AMD EPYC).", "HSE06+SOC single point (4 atoms, 3×3×3 k-mesh): 15 s on 16 vCPUs (AMD EPYC).", "Together these used 8.5 vCPU-minutes."]}}